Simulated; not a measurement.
{"formula": "Fe3Ga", "space_group": "Fm-3m", "property": "orbital make-up of the electronic states", "method": {"name": "r²SCAN, with Löwdin's projections of the states", "program": "our DFT code", "known_error": "In our tests on 61 crystals, our DFT code and VASP agreed within 0.05 eV on a centre and 1 point on a share nine times in ten, but another choice of orbitals often changes a share by 10 to 60% of itself, and typically moves a centre by 0.1 eV, or by 0.3 for an early metal's d and 0.7 for a metal's p."}, "notes": ["Our DFT code projects the states on free atoms' orbitals, made orthogonal by Löwdin's method, and our own script averages over energy, so counts and shares are approximate.", "A shell's centre is the mean energy of the middle 80% of its filled states, over all its element's atoms, and its marks are the means around their 10% and 90% points. Its count includes its share of the bonds, so a formally empty shell has one too.", "Energies are from the Fermi level, and states are counted down to −12 eV, or −17 for Ga 4s and Ga 4p. A shell may have gaps between its marks, so its centre is a mean and needn't be a level. Weight in a distant band can pull a mark far out, and the centre too.", "Densities of states are of both spins, and are converged to about 5%, except beside narrow peaks and in dips. Those at the Fermi level are averaged over about 0.1 eV, so beside a steep edge they take in its tail.", "The rest of the states lies in shells that aren't named, such as most elements' outer s, or in no orbital, as between the atoms. Most metals' empty p shells aren't projected on, so their neighbours' counts and shares take in part of that weight.", "The remaining notes are on the crystal's structure and ground state.", "A real form can lie above another if it is made at high pressure or temperature. DFT can also misrank two forms, as r²SCAN puts rutile above anatase, and hcp Co above bcc.", "r²SCAN puts the magnetic metals Cr, Fe and Co too low in energy beside many of their compounds, so one that has been made can seem unstable, most of all where that element is among its competing phases.", "r²SCAN can give a metal moments that are too large, or that the real one lacks, and can choose the wrong order."], "structure": {"cell": {"a": 5.794}, "sites": [["Fe", "4a", 0, 0, 0], ["Fe", "8c", 0.25, 0.25, 0.25], ["Ga", "4b", 0.5, 0.5, 0.5]], "relaxed_in": "r²SCAN", "starting_structure": "a calculated one from the Materials Project"}, "values": {"filled_shells": {"Fe 3d": {"electrons_per_atom": 6.8, "centre_eV": -2.66, "lower_mark_eV": -4.7, "upper_mark_eV": -0.9}, "Ga 4s": {"electrons_per_atom": 1.3, "centre_eV": -7.81, "lower_mark_eV": -9.6, "upper_mark_eV": -3.5}, "Ga 4p": {"electrons_per_atom": 2.9, "centre_eV": -3.91, "lower_mark_eV": -6.5, "upper_mark_eV": -1.2}}, "states_at_the_fermi_level_per_eV_per_atom": 1.19, "mean_states_per_eV_per_atom_in_ranges_from_the_fermi_level": {"−1.5 to 0 eV": 0.89, "−0.3 to 0 eV": 0.72, "0 to 0.3 eV": 0.9, "0 to 1.5 eV": 0.55}, "shares_at_the_fermi_level_percent": {"Fe 3d": 86, "Ga 4p": 6, "Ga 4s": 1, "the rest": 7}, "states_at_the_fermi_level_per_eV_per_atom_of_its_element": {"Fe 3d": 1.37, "Ga 4s": 0.047, "Ga 4p": 0.29}}, "ground_state": {"method": "r²SCAN", "program": "our DFT code", "energy_above_hull_meV_per_atom": 65, "magnetic_order": "ferromagnetic"}, "notes_on_the_results": {"notes": ["Within 1.5 eV of the Fermi level the density of states, per eV and atom and averaged over about 0.1 eV, is highest (1.67) at −1.45 eV. It stays above half of that from −2.48 to −0.88 eV. Within 1.5 eV of the Fermi level it is lowest (0.18) at +1.25 eV.", "The remaining notes are on the crystal's structure and ground state.", "The crystal lies 65 meV per atom above another structure of this formula, a measured one (COD 1525358) in space group Pm-3m."]}, "run_times": {"this_property": ["Our DFT code, r²SCAN single point with density of states (4 atoms, 11×11×11 k-mesh, 20×20×20 k-mesh for the density of states, spin-polarised): 16 s on 4 vCPUs (AMD EPYC)."]}}